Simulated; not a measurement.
{"formula": "La4Ni3O10", "space_group": "I4/mmm", "property": "lattice thermal conductivity", "of": {"temperature_K": 300}, "method": {"name": "harmonic phonons by finite displacements in r²SCAN+U", "program": "Our DFT code for the forces and phonopy 4.13 for the interpolation, with our own scripts for the force constants and sums", "known_error": "In our tests of r²SCAN, 11 of 136 crystals with a measured structure had an imaginary mode, and in 7 crystals whose lowest mode was at 20i to 73i cm⁻¹, VASP's lay within 9 cm⁻¹ of it."}, "notes": ["The electrons are smeared by 0.15 eV, which weakens any anomaly that comes from the Fermi surface.", "r²SCAN can invent an imaginary mode in a magnetic metal: in our test it gave a stable ferromagnet (hcp Co) a large one, in two programs.", "The k-points can move a metal's low modes far: in our tests a denser mesh raised one by half in one metal, and made a large imaginary one real in another.", "The spectrum is that of this magnetic state, and weak moments that the real metal lacks could hide an instability.", "Wavevectors q are in the reciprocal axes of the conventional cell.", "The remaining notes are on the crystal's structure and ground state.", "A measured crystal that otherwise matches it is reported with a distortion to a lower symmetry, which the calculated one lacks.", "A real form can lie above another if it is made at high pressure or temperature. DFT can also misrank two forms, as r²SCAN puts rutile above anatase, and hcp Co above bcc.", "r²SCAN+U can choose the wrong magnetic order, or give one to a crystal that really has none."], "caution": "The crystal's structure or ground state is in some doubt; see the notes after the results.", "values": {"conductivity_W_per_m_K": null}, "structure": {"cell": {"a": 3.845, "c": 27.942}, "sites": [["La", "4e", 0, 0, 0.3017], ["La", "4e", 0, 0, 0.433], ["Ni", "2a", 0, 0, 0], ["Ni", "4e", 0, 0, 0.1397], ["O", "4c", 0, 0.5, 0], ["O", "4e", 0, 0, 0.0682], ["O", "4e", 0, 0, 0.2165], ["O", "8g", 0, 0.5, 0.1392]], "relaxed_in": "r²SCAN+U (U = 2.4 eV on Ni)", "starting_structure": "a calculated one from the Materials Project"}, "ground_state": {"method": "r²SCAN+U", "program": "our DFT code", "energy_above_hull_meV_per_atom": 12, "magnetic_order": "ferromagnetic", "kind_of_order_is_decided_in_this_method": false}, "notes_on_the_results": {"notes": ["No conductivity was calculated, since the Boltzmann equation needs every phonon to be real.", "There are imaginary modes at 2 of the 4 wavevectors that were calculated. The lowest calculated mode is 152i cm⁻¹ at q = (1/2, 1/2, 0). It has 100% of its kinetic energy on O, and moves the atoms mostly perpendicular to c. O moves furthest. So the crystal, as calculated, would distort at 0 K, unless zero-point motion prevents it. Heat can make such a structure stable, which harmonic phonons can't show.", "The remaining notes are on the crystal's structure and ground state.", "The crystal lies 12 meV per atom above another structure of this formula, a measured one (COD 1521522) in space group Cmce.", "The magnetic order is undecided, since the lowest states are too close to rank with confidence.", "The Ni ions lie on a symmetry axis and, by a rough count from the net moment, may have their d level partly filled, and no run started from a Jahn–Teller distortion that alternates from ion to ion. So r²SCAN+U could have missed a gap that needs such a distortion, or an order of the orbitals or charges.", "The crystal comes out as a metal with its U, which suits insulators: a U favours moments, and an order of charges or orbitals that would open a gap can be missed."]}, "run_times": {"this_property": ["Our DFT code, r²SCAN+U single point (17 atoms, 200 k-points, spin-polarised): 75 s on 4 vCPUs (Intel Xeon).", "Our DFT code, r²SCAN+U single point, 51 runs (spin-polarised): from 53 s (17 atoms, 200 k-points) to 9.2 min (34 atoms, 100 k-points) on 16 vCPUs, summing to 2.6 h.", "phonopy, phonon spectrum and thermal properties from given force constants (17 atoms): 2 s on 4 vCPUs (AMD EPYC).", "phonopy, phonon density of states from given force constants (17 atoms): 1 s on 4 vCPUs (AMD EPYC).", "Together these used 42 vCPU-hours."]}}